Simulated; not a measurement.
{"formula": "ZrRhSb", "space_group": "F-43m", "property": "point defect", "of": {"defect": "Rh vacancy"}, "method": {"name": "HSE06 supercell at one k-point, with the atoms held where r²SCAN left them after a search in PBEsol, and corrected for its size", "program": "VASP 6.6.1, with our DFT code for the band gap and the permittivities, and pydefect 0.10.1 for the correction"}, "notes": ["This method has missed carriers that trap themselves on low-spin Co in its oxides, so it may miss one on Rh here, and a level near a band edge may in truth be deeper.", "Each charge's spin was chosen at a k-point that splits degenerate levels, and in PBEsol unless another came close there, so a higher one may be the true one.", "The remaining notes are on the crystal's structure and ground state.", "The gap in r²SCAN is typically 20 to 30% too narrow, by our tests."], "caution": "Some of these results are doubtful; see the notes after them.", "values": {"host_band_gap_eV": 1.54, "stable_charges": null, "transition_levels": [{"charges": "+1/0", "above_valence_band_eV": null, "below_conduction_band_eV": null}, {"charges": "0/-1", "above_valence_band_eV": null, "below_conduction_band_eV": null}, {"charges": "-1/-2", "above_valence_band_eV": null, "below_conduction_band_eV": null}, {"charges": "-2/-3", "above_valence_band_eV": null, "below_conduction_band_eV": null}]}, "structure": {"cell": {"a": 6.296}, "sites": [["Zr", "4a", 0, 0, 0], ["Rh", "4c", 0.25, 0.25, 0.25], ["Sb", "4b", 0.5, 0.5, 0.5]], "relaxed_in": "r²SCAN", "starting_structure": "a calculated one from the Materials Project"}, "ground_state": {"method": "r²SCAN", "program": "our DFT code", "energy_above_hull_meV_per_atom": 0, "magnetic_order": "none"}, "notes_on_the_results": {"notes": ["Charges from +3 to −3 were calculated, in a supercell of 48 atoms whose images lie 10.9 Å apart. There, at one mean-value k-point, away from Γ, VASP relaxed 17 defect structures with PBEsol, and then, with r²SCAN, the best at each charge that the defect held. A relaxation stops, often at its first step in the second functional, once it is predicted to gain under 4 meV more in the first or 8 meV in the second, and that gain is counted. One that runs out of steps may have up to 50 meV left. The size correction (after Kumagai and Oba) uses a static permittivity of 22.", "VASP then ran HSE06 on five of the defect's structures and on the perfect cell, with the atoms held. Those are the states that were stable in r²SCAN or might become so, and the hybrid hasn't tested any other charge. The valence-band top is the perfect cell's highest level, moved by r²SCAN's step from its k-point to the true top, and the gap of 1.5 eV is HSE06's by our DFT code. These values leave out spin–orbit coupling, which narrows the ground state's gap by 0.05 eV.", "A carrier is widely spread in the hybrid. In so small a cell its exchange with itself and the size correction then make its level too deep, so that isn't settled.", "As the Fermi level rises through the gap, the defect's charge seems to go from +1 to 0, then −1, then −2, then −3. (+1/0) isn't settled, and came out 1.03 eV above the valence-band top and 0.51 eV below the conduction-band bottom. (0/−1) isn't settled, and came out 1.08 eV above the valence-band top and 0.46 eV below the conduction-band bottom. (−1/−2) isn't settled, and came out 1.14 eV above the valence-band top and 0.40 eV below the conduction-band bottom. (−2/−3) isn't settled, and came out 1.23 eV above the valence-band top and 0.30 eV below the conduction-band bottom.", "Counting from the valence-band top, the study from r²SCAN's energies, in the same gap, has (+1/0) at 1.07 eV; (0/−1) at 1.08 eV; (−1/−2) at 1.20 eV; (−2/−3) at 1.24 eV.", "At a charge of +1, its 4 nearest Zr (at first 2.73 Å away) move about 0.1 Å inwards, and its 4 nearest Sb (at first 2.73 Å away) move by under 0.05 Å on average. At a charge of 0, with one unpaired electron and 55% of the atoms' spin on four Zr and two Rh, its 4 nearest Zr (at first 2.73 Å away) move about 0.15 Å inwards, and its 4 nearest Sb (at first 2.73 Å away) move by under 0.05 Å on average. At a charge of −1, with two unpaired electrons and 60% of the atoms' spin on four Zr and two Rh, its 4 nearest Zr (at first 2.73 Å away) move about 0.15 Å inwards, and its 4 nearest Sb (at first 2.73 Å away) move about 0.05 Å inwards. At a charge of −2, with one unpaired electron and 50% of the atoms' spin on four Zr, its 4 nearest Zr (at first 2.73 Å away) move about 0.2 Å inwards, and its 4 nearest Sb (at first 2.73 Å away) move about 0.05 Å inwards. At a charge of −3, its 4 nearest Zr (at first 2.73 Å away) move about 0.25 Å inwards, and its 4 nearest Sb (at first 2.73 Å away) move about 0.05 Å inwards.", "At a charge of 0, −1, −2 and −3 a carrier has a wide orbital, which in so small a cell gains up to 0.13 eV too much by exchange with itself, so it may be bound that much less."], "on_the_method": {"known_error": "This sort of defect wasn't checked systematically, but donors' levels deeper than 0.1 eV were 0.3 eV from measured ones on average, and anion vacancies' 0.5 eV."}}, "run_times": {"this_property": ["Our DFT code, r²SCAN single point (3 atoms, 5×5×5 k-mesh): 5 s on 4 vCPUs (Intel Xeon).", "Our DFT code, HSE06 single point with band energies (3 atoms, 6×6×6 k-mesh, bands at 3 k-points): 20 s on 16 vCPUs (Intel Xeon).", "Our DFT code, r²SCAN single point with band energies (3 atoms, 7×7×7 k-mesh, bands at 4 k-points): 7 s on 4 vCPUs (Intel Xeon).", "Our DFT code, r²SCAN DFPT Γ-point phonons, permittivity and Born charges with their ground state (3 atoms, 6×6×6 k-mesh, further k-points of its own for the field's response): 19 s on 4 vCPUs (AMD EPYC).", "pydefect, finite-size charge corrections, 25 runs: 2 to 3 s each on 4 vCPUs, summing to 54 s.", "Its runs, timed or not, include those on the perfect crystal, and the semilocal search for the defect's structures."]}}